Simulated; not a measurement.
{"formula": "La6As3Te2Se", "space_group": "C2/m", "property": "electric field gradients and quadrupole couplings", "method": {"name": "r²SCAN+rVV10", "program": "dft", "known_error": "In our tests on 74 crystals, 83 quadrupole couplings of various elements lay typically 10% from the measured ones, and within 25% four times in five, though small ones can be far off."}, "notes": ["The gradients are for atoms at rest. Vzz is the tensor's principal value of largest size. A coupling is the size of eQVzz/h, for the isotope's tabulated quadrupole moment Q (Stone, IAEA, INDC(NDS)-0833, 2021). A site's number counts its element's sites in the structure's order.", "Spin–orbit coupling is left out, which can move the gradients at and beside Te. In our tests it moved some heavy elements' by next to nothing, and Bi's in Bi₂Se₃ by over half."], "caution": "Some of these results are doubtful; see the notes after them.", "values": {"sites": {"La1": {"Vzz_1e21_V_per_m2": 0.34, "asymmetry": 0.61, "isotope": "139La", "quadrupole_coupling_size_MHz": 1.7, "highest_NQR_line_MHz": 0.351}, "La2": {"Vzz_1e21_V_per_m2": 2.09, "asymmetry": 0.24, "isotope": "139La", "quadrupole_coupling_size_MHz": 10.4, "highest_NQR_line_MHz": 2.22}, "La3": {"Vzz_1e21_V_per_m2": -2.23, "asymmetry": 0.12, "isotope": "139La", "quadrupole_coupling_size_MHz": 11.1, "highest_NQR_line_MHz": 2.38}, "As1": {"Vzz_1e21_V_per_m2": -2.03, "asymmetry": 0.62, "Vzz_axis": "towards a neighbouring La", "isotope": "75As", "quadrupole_coupling_size_MHz": 15.2, "highest_NQR_line_MHz": 8.1}, "As2": {"Vzz_1e21_V_per_m2": 1.39, "asymmetry": 0.44, "Vzz_axis": "at 69° to its shortest bond (to La)", "isotope": "75As", "quadrupole_coupling_size_MHz": 10.4, "highest_NQR_line_MHz": 5.39}, "Te": {"Vzz_1e21_V_per_m2": 0.57, "asymmetry": 0.77}, "Se": {"Vzz_1e21_V_per_m2": -0.62, "asymmetry": 0.36}}}, "structure": {"cell": {"a": 19.363, "b": 4.396, "c": 8.908, "beta": 104.29}, "sites": [["La", "4i", 0.1606, 0, 0.0985], ["La", "4i", 0.1682, 0, 0.5674], ["La", "4i", 0.494, 0, 0.7531], ["As", "2a", 0, 0, 0], ["As", "4i", 0.3324, 0, 0.6651], ["Te", "4i", 0.3337, 0, 0.1664], ["Se", "2c", 0, 0, 0.5]], "relaxed_in": "r²SCAN+rVV10", "starting_structure": "a calculated one from the Alexandria database"}, "ground_state": {"method": "r²SCAN+rVV10", "program": "dft", "energy_above_hull_meV_per_atom": 10, "magnetic_order": "none"}, "notes_on_the_results": {"notes": ["By Löwdin's projections, As1's p orbital along the axis of Vzz holds 1.32 electrons, and the two across it 1.32 each on average; As2's p orbital along the axis of Vzz holds 1.32 electrons, and the two across it 1.31 each on average. These counts move charge from anions to cations, so they compare only between sites with like neighbours, and to about 0.03 electron. In our tests an imbalance of under 0.2 electron followed the gradient poorly.", "At La1, La2, La3, Te and Se, a coarser mesh of k-points may change the gradient by up to a quarter, or by 0.04 × 10²¹ V/m² where it is small."]}, "run_times": {"this_property": ["r²SCAN+rVV10 single point with electric field gradients, 2 runs (12 atoms): 25 s (288 k-points) and 37 s (525 k-points) on 16 vCPUs (AMD EPYC).", "r²SCAN+rVV10 single point (12 atoms, 288 k-points): 34 s on 16 vCPUs (AMD EPYC).", "Together these used 26 vCPU-minutes."]}}